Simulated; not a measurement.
{"formula": "KTlH2Cl4", "space_group": "I422", "property": "refractive index and optical absorption", "method": {"name": "r²SCAN with spin–orbit coupling, by independent particles, with the shift that would give HSE06's gap without the coupling, and without excitons, local fields or phonons", "program": "dft", "known_error": "In our tests it missed 15 measured gaps of compounds of Tl, Pb or Bi by 0.4 eV on average, mostly too low, and eight refractive indices were 4% too high."}, "notes": ["Each transition is smeared by 0.1 eV, which limits how well an onset is placed.", "In our tests on five halides of Tl or Pb, HSE06's gap with the coupling was 0.4 to 1.0 eV narrower than the measured one.", "The remaining notes are on the crystal's structure and ground state.", "Without spin–orbit coupling, the gap in r²SCAN of a halide of Tl or Pb is typically about 10% too narrow.", "With spin–orbit coupling a gap in r²SCAN is usually too narrow, so it needn't be nearer the real one than the gap without."], "values": {"refractive_index_at_long_wavelengths": 1.79, "electronic_permittivity": 3.21, "refractive_index_at_589_nm": 1.83, "refractive_index_at_589_nm_by_polarisation": {"across c": 1.86, "along c": 1.77}, "birefringence_at_long_wavelengths": 0.092, "birefringence_at_589_nm": 0.095, "abbe_number": 27, "onset_of_direct_absorption_at_1_per_μm_eV": 4.49, "onset_above_band_gap_eV": 0.06, "onset_of_direct_absorption_at_10_per_μm_eV": 5.04, "direct_absorption_at_589_nm_per_μm": 0, "efficiency_of_an_ideal_solar_cell_0.5_μm_thick_by_direct_absorption_percent": 0.0}, "structure": {"cell": {"a": 6.995, "c": 7.899}, "sites": [["K", "2a", 0, 0, 0], ["Tl", "2b", 0, 0, 0.5], ["H", "4d", 0, 0.5, 0.25], ["Cl", "8j", 0.3427, 0.8427, 0.25]], "relaxed_in": "r²SCAN", "starting_structure": "a guess, made by putting other elements into another crystal's structure, and relaxing or resizing it with learned potentials"}, "ground_state": {"method": "r²SCAN", "program": "dft", "energy_above_hull_meV_per_atom": 1, "magnetic_order": "none"}, "notes_on_the_results": {"notes": ["Every transition is moved up by 0.46 eV, which without the coupling would make the least direct gap 5.11 eV, as in HSE06. The coupling narrows r²SCAN's least direct gap by 0.63 eV, to 4.03 eV, which the shift makes 4.49 eV. It narrows r²SCAN's band gap by 0.62 eV, and the same change turns the 5.04 eV in HSE06 into 4.43 eV.", "The polarisations' onsets lie close together: their spread, from where one reaches 1 per μm to where all do, is 0.02 eV.", "Up to 11 eV, the mean ε₂, smoothed by 0.1 eV, has peaks of 2.6 at 5.5 eV, 3.3 at 6.4 eV, 7.4 at 8.9 eV and 3.1 at 10.2 eV.", "Without the coupling, by the same functional and shift, absorption would reach 1 per μm at 5.16 eV, which is 0.12 eV above its band gap of 5.04 eV; the spread between polarisations would be 0.32 eV; the index at 589 nm would be 1.82; the Abbe number would be 29.5; a film's efficiency would be 0.0%."]}, "run_times": {"this_property": ["r²SCAN single point, 2 runs (8 atoms): 6 s (75 k-points) and 8 s (192 k-points) on 4 vCPUs (AMD EPYC).", "HSE06 single point with band energies (8 atoms, 3×3×3 k-mesh, bands at 3 k-points): 6 s on 16 vCPUs (Intel Xeon).", "r²SCAN+SOC single point with band energies (8 atoms, 75 k-points, with a search for the band edges over many further k-points): 8 s on 16 vCPUs (AMD EPYC).", "r²SCAN+SOC single point with independent-particle optics (8 atoms, 5×5×5 k-mesh, 25×25×25 k-mesh for the optics, 124 bands): 6.3 min on 16 vCPUs (AMD EPYC).", "r²SCAN single point with independent-particle optics (8 atoms, 5×5×5 k-mesh, 25×25×25 k-mesh for the optics, 62 bands): 64 s on 16 vCPUs (AMD EPYC).", "r²SCAN single point with independent-particle optics (8 atoms, 5×5×5 k-mesh, 62 bands, k·p interpolation between the k-points): 25 s on 4 vCPUs (AMD EPYC).", "Together these used 2.1 vCPU-hours."]}}